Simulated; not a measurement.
{"formula": "YAsO4", "space_group": "P2_1/c", "property": "refractive index and optical absorption", "method": {"name": "r²SCAN by independent particles, moved to HSE06's gap, without excitons, local fields, phonons or spin–orbit coupling", "program": "dft", "known_error": "In our tests on 54 crystals with direct gaps over 1.2 eV, it missed the refractive index measured below the gap by 3% on average, while Abbe numbers were about a quarter too high, and absorption near the edge was often only half the measured."}, "notes": ["The onsets share the error of HSE06's gap. In our tests on 19 crystals other than halides to which it gave over 6 eV, HSE06 missed the measured gap, mostly an edge of absorption, by 0.65 eV on average, and was usually too narrow.", "The remaining notes are on the crystal's structure and ground state.", "The gap in r²SCAN is typically 20 to 30% too narrow, by our tests."], "caution": "The crystal's structure or ground state is in some doubt; see the notes after the results.", "values": {"refractive_index_at_long_wavelengths": 1.84, "electronic_permittivity": 3.4, "refractive_index_at_589_nm": 1.87, "refractive_index_at_589_nm_by_polarisation": {"along b": 1.84, "at 26° from c": 1.85, "at 11° from a": 1.91}, "birefringence_at_long_wavelengths": 0.063, "birefringence_at_589_nm": 0.067, "abbe_number": 54, "onset_of_direct_absorption_at_1_per_μm_eV": 6.45, "onset_above_band_gap_eV": 0.32, "onset_of_direct_absorption_at_10_per_μm_eV": 6.98, "direct_absorption_at_589_nm_per_μm": 0, "efficiency_of_an_ideal_solar_cell_0.5_μm_thick_by_direct_absorption_percent": 0.0}, "structure": {"cell": {"a": 6.625, "b": 6.94, "c": 8.077, "beta": 126.98}, "sites": [["Y", "4e", 0.1926, 0.1451, 0.2779], ["As", "4e", 0.3113, 0.6592, 0.199], ["O", "4e", 0.1138, 0.6501, 0.6017], ["O", "4e", 0.1611, 0.0067, 0.7416], ["O", "4e", 0.3561, 0.602, 0.0197], ["O", "4e", 0.3848, 0.2107, 0.1072]], "relaxed_in": "r²SCAN", "starting_structure": "a guess, made by putting other elements into another crystal's structure, and relaxing or resizing it with learned potentials"}, "ground_state": {"method": "r²SCAN", "program": "dft", "energy_above_hull_meV_per_atom": 54, "magnetic_order": "none"}, "notes_on_the_results": {"notes": ["Every transition is moved up by 1.20 eV, which makes the least direct gap 6.15 eV, as in HSE06. The band gap in HSE06 is 6.13 eV, and without phonons nothing is absorbed between the two.", "The transition across r²SCAN's least direct gap, at Γ, is forbidden or nearly so: its Kane energy 2|p|²/m is under 0.01 eV. The first transition at that point whose mean Kane energy is 1 eV or more lies 0.30 eV higher.", "Some polarisation reaches 1 per μm at 6.39 eV, and at 6.67 eV all of them do, a spread of 0.27 eV. The first polarisation lies at 5° from c and the last along a, 46° apart.", "Up to 13 eV, the mean ε₂, smoothed by 0.1 eV, has peaks of 4.8 at 9.5 eV and 4.5 at 11.5 eV.", "The remaining notes are on the crystal's structure and ground state.", "The crystal lies 54 meV per atom above another structure of this formula, one from the Materials Project in space group I4_1/amd."]}, "run_times": {"this_property": ["HSE06 single point with band energies (24 atoms, 3×3×3 k-mesh, bands at 8 k-points): 23 s on 16 vCPUs (AMD EPYC).", "r²SCAN single point with independent-particle optics (24 atoms, 60 k-points, 187 bands, k·p interpolation between the k-points): 1.9 min on 4 vCPUs (AMD EPYC).", "r²SCAN single point with independent-particle optics (24 atoms, 60 k-points, 1 k-point for the optics, 63 empty bands): 39 s on 4 vCPUs (AMD EPYC).", "Together these used 16 vCPU-minutes."]}}